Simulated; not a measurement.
{"formula": "Ba6EuCl2F12", "space_group": "P-6", "property": "refractive index and optical absorption", "method": {"name": "r²SCAN by independent particles, moved to HSE06's gap, without excitons, local fields, phonons or spin–orbit coupling", "program": "dft", "known_error": "We have no test on magnets, and in our tests on 54 other crystals with direct gaps over 1.2 eV, it missed the refractive index measured below the gap by 3% on average."}, "notes": ["The onsets share the error of HSE06's gap. In our tests on three rock-salt chalcogenides of divalent europium, HSE06's gap was 1 to 1.5 eV narrower than the measured one, and we have no test on its other compounds.", "The remaining notes are on the crystal's structure and ground state.", "r²SCAN can make the volume of a compound of divalent Eu 5% too small.", "r²SCAN puts europium's filled 4f states too high, so the real gap may be much wider than r²SCAN's.", "r²SCAN can choose the wrong magnetic order, or give one to a crystal that really has none."], "caution": "Some of these results are doubtful; see the notes after them.", "structure": {"cell": {"a": 10.535, "c": 4.147}, "sites": [["Ba", "3j", 0.4047, 0.1091, 0], ["Ba", "3k", 0.1113, 0.714, 0.5], ["Eu", "1a", 0, 0, 0], ["Cl", "1c", "1/3", "2/3", 0], ["Cl", "1f", "2/3", "1/3", 0.5], ["F", "3j", 0.1183, 0.2625, 0], ["F", "3j", 0.4321, 0.3706, 0], ["F", "3k", 0.0505, 0.4349, 0.5], ["F", "3k", 0.2062, 0.1106, 0.5]], "relaxed_in": "r²SCAN", "starting_structure": "a calculated one from the Materials Project"}, "values": {"refractive_index_at_long_wavelengths": 1.59, "electronic_permittivity": 2.52, "refractive_index_at_589_nm": 1.6, "birefringence_at_long_wavelengths": 0.004, "birefringence_at_589_nm": 0.005, "abbe_number": 64, "onset_of_direct_absorption_at_1_per_μm_eV": 4.47, "onset_above_band_gap_eV": 1.16, "onset_of_direct_absorption_at_10_per_μm_eV": 9.71, "direct_absorption_at_589_nm_per_μm": 0, "efficiency_of_an_ideal_solar_cell_0.5_μm_thick_by_direct_absorption_percent": 0.3}, "ground_state": {"method": "r²SCAN", "program": "dft", "energy_above_hull_meV_per_atom": 9, "magnetic_order": "ferromagnetic", "kind_of_order_is_decided_in_this_method": false}, "notes_on_the_results": {"notes": ["Every transition is moved up by 2.09 eV, which makes the least direct gap 3.36 eV, as in HSE06. The band gap in HSE06 is 3.31 eV, and without phonons nothing is absorbed between the two.", "The transition across r²SCAN's least direct gap, at Γ, is weak: its Kane energy 2|p|²/m is 0.02 eV, as a mean over polarisations. That is summed over the 5 transitions within about 0.03 eV of the lowest. No transition at that point up to 3.0 eV higher has a mean Kane energy of 1 eV.", "Direct absorption that is under 1 per μm, but can still matter in a thick piece, begins at the least direct gap of 3.36 eV.", "Some polarisation reaches 1 per μm at 4.36 eV, and at 4.62 eV all of them do, a spread of 0.26 eV. By axis, it is first reached at 4.36 eV across c and 4.62 eV along c.", "Up to 10 eV, the mean ε₂, smoothed by 0.1 eV, has a peak of 0.34 at 4.8 eV.", "The shift exceeds the gap that it corrects, so the strength of the absorption near the edge is uncertain. Where that absorption is strong, the index is uncertain too, even at long wavelengths. In a magnet one shift for all transitions is crude, and those within an ion's own shell, which colour many such crystals, are missing. r²SCAN misplaces the f levels of Eu, so the transitions from or to them are unreliable.", "The remaining notes are on the crystal's structure and ground state.", "The magnetic order is undecided, since the lowest states are too close to rank with confidence."]}, "run_times": {"this_property": ["HSE06 single point with band energies (21 atoms, 20 k-points, bands at 5 k-points, spin-polarised): 2.0 min on 16 vCPUs (Intel Xeon).", "r²SCAN single point with independent-particle optics (21 atoms, 144 k-points, 211 bands, k·p interpolation between the k-points, spin-polarised): 94 s on 16 vCPUs (Intel Xeon).", "r²SCAN single point with independent-particle optics (21 atoms, 144 k-points, 1 k-point for the optics, 72 empty bands, spin-polarised): 1.7 min on 16 vCPUs (Intel Xeon).", "Together these used 85 vCPU-minutes."]}}